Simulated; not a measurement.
{"formula": "Sr2IrZn2", "space_group": "C2/m", "property": "optical response and colour of a metal", "method": {"name": "r²SCAN", "program": "dft", "known_error": "In our tests on 21 metals, its reflectance near 633 nm missed the measured one by 4 percentage points in the median, but by 19 to 28 in copper, TiN and AuAl₂, and in an earlier test by 38 in VN."}, "notes": ["The spectrum is that of independent particles, without local fields or spin–orbit coupling. The free electrons' damping isn't calculated, but taken as 0.1 eV. The transitions between bands are smeared by 0.1 eV, and their lifetimes, which would smooth peaks and dips, are left out.", "A reflectance is a flat surface's at normal incidence, and the colour is that of its mirror reflection in daylight. They and ε are means over polarisations. The film is free-standing and has that mean ε, and the sunlight is AM1.5G. The sphere is far smaller than the wavelength, and a value for a range is a mean over photon energy. The dip is the lowest clear local minimum from 390 to 750 nm, and its place is only rough.", "The lowest plasmon is taken as the first energy at which ε₁ rises through zero with an ε₂ under 2, or under 5 if that zero is sharp. The strongest peak of energy loss can lie far higher. Over 8 eV ε₁ often grazes zero, so the plasmon can be many eV wide, and another zero could have counted. Its energy hasn't been tested against measurement."], "structure": {"cell": {"a": 11.338, "b": 4.34, "c": 11.38, "beta": 114.43}, "sites": [["Sr", "4i", 0.0018, 0, 0.1605], ["Sr", "4i", 0.2012, 0, 0.628], ["Ir", "4i", 0.3019, 0, 0.1726], ["Zn", "4i", 0.3021, 0, 0.9444], ["Zn", "4i", 0.4999, 0, 0.6173]], "relaxed_in": "r²SCAN", "starting_structure": "a calculated one from the Alexandria database"}, "values": {"unscreened_plasma_energy_of_free_electrons_eV": 2.91, "least_unscreened_plasma_energy_over_polarisations_eV": 2.24, "polarisation_of_plasmon_and_onset": "in the direction in which the crystal conducts best", "lowest_plasmon_eV": 11.04, "interband_onset_eV": null, "reflectance_percent": {"450 nm": 52, "550 nm": 54, "633 nm": 51, "650 nm": 50}, "permittivity_at_633_nm": {"ε1": -1.2, "ε2": 17}, "dip_in_reflectance": {"wavelength_nm": 700, "reflectance_percent": 48}, "interband_ε2": {"0.5 eV": 49, "0.75 eV": 34, "1 eV": 28, "1.25 eV": 21, "1.5 eV": 18, "2 eV": 17, "3 eV": 8.5, "5 eV": 3.8}, "plasmonic_quality_−ε1/ε2_at_633_nm": 0.07, "colour_CIELAB": {"L*": 78, "a*": -3, "b*": 1, "C*": 3}, "sunlight_absorbed_by_an_opaque_piece_percent": 45, "daylight_through_a_10_nm_film_percent": 30, "width_of_hyperbolic_range_eV": 0.0, "absorption_of_a_small_sphere_in_water_um2_per_um3": {"400 to 700 nm": 21, "700 to 1350 nm": 7.5}, "mean_interband_ε2_from_800_to_2500_nm": 29}, "ground_state": {"method": "r²SCAN", "program": "dft", "energy_above_hull_meV_per_atom": 6, "magnetic_order": "none"}, "notes_on_the_results": {"notes": ["The free electrons' plasma energy is 2.91 eV (3.3 along b, 3.1 perpendicular to the ab plane and 2.2 along a). The plasmon is given for light polarised in the direction in which the crystal conducts best. That polarisation's ε₁ first rises through zero at 1.71 eV, but with an ε₂ of 16 that is too damped to count as a plasmon. The lowest zero that is sharp, or has little loss, is the plasmon at 11.04 eV.", "For light polarised in the direction in which the crystal conducts best, the ε₂ of the transitions between bands is already over 1 at 0.3 eV, the lowest energy that is looked at, so no onset is given. A clear window, in which it stays under 1 just above the plasmon, is looked for only where the plasmon lies under 5 eV.", "At 633 nm, by axis, ε is −8.1 + 21i at 39° from c, −0.68 + 19i along b and 5.2 + 10i at 15° from a. Depending on the polarisation, the reflectance runs from 37 to 63%, a contrast of 26 points.", "The absorption of a small sphere of it in water has no strong, clear peak between 0.5 and 5 eV, but rises to 107 μm² per μm³ by 5 eV. The sphere's plasmon needs ε₁ near −3.5 and a small ε₂.", "From 1.13 eV to 2.47 eV, ε₁ is negative for one polarisation and positive for another, and that is the widest of several such stretches. But to count as hyperbolic it has to be larger in size than ε₂ in both, and no such range is 0.05 eV wide. Within that stretch it comes nearest at 2.04 eV, where ε is −9.6 + 19i at 43° from c and 5.3 + 11i at 18° from a."]}, "run_times": {"this_property": ["r²SCAN single point with independent-particle optics (10 atoms, 240 k-points, 120-point k-mesh for the optics, 164 bands, k·p interpolation between the k-points): 42 s on 16 vCPUs (AMD EPYC)."]}}